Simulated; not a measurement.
{"formula": "Fr2MnPo2", "space_group": "Ibam", "property": "magnetic ground state among collinear orders", "method": {"name": "r²SCAN+rVV10", "program": "dft", "known_error": "On insulators without a U in our tests, it told rightly whether a magnet has a net moment or is an antiferromagnet in 124 of 135, missed measured ordered moments by 0.4 μB on average, and gave an order to 9 of 22 that really have none."}, "notes": ["The moments are spins alone, and a site's is that within a sphere whose radius is about 0.4 of its atom's shortest bond.", "The values with spin–orbit coupling rest on a further run, with no atom moved and the spins started along c. All the others leave it out.", "Nearly all the compounds of Fr and Po from which the hull is built are copies of like elements' compounds, so a missing competing phase is likelier than usual.", "Without spin–orbit coupling, the gap in r²SCAN+rVV10 of a compound of Pb, Bi or Po can be far wider than the real one, as it is in PbTe and Bi₂Te₃.", "With spin–orbit coupling a gap in r²SCAN+rVV10 is usually too narrow, so it needn't be nearer the real one than the gap without."], "caution": "Some of these results are doubtful; see the notes after them.", "structure": {"cell": {"a": 8.172, "b": 15.785, "c": 7.33}, "sites": [["Fr", "8j", 0.1691, 0.3545, 0], ["Mn", "4a", 0, 0, 0.25], ["Po", "8j", 0.1816, 0.1006, 0]], "relaxed_in": "r²SCAN+rVV10", "starting_structure": "a guess, made by putting other elements into another crystal's structure, with its cell estimated from like compounds, by learned potentials and a fit to DFT's volumes"}, "values": {"magnetic_order": "antiferromagnetic", "kind_of_order_is_decided_in_this_method": true, "net_moment_μB_per_formula_unit": 0.0, "site_moments_μB": {"Mn": [4.4, -4.4]}, "with_spin_orbit": {"sizes_of_spin_moments_μB": {"Mn": 4.39}}, "without_it_on_the_same_k_points": {"sizes_of_spin_moments_μB": {"Mn": 4.4}}, "list_of_orders": [{"order": "spins opposed in all of the Mn–Mn pairs at 3.71 Å, none at 8.15 Å and none at 8.88 Å", "energy_meV_per_magnetic_atom": -70}, {"order": "the ground state's order (spins opposed in all of the Mn–Mn pairs at 3.71 Å, none at 8.15 Å and all at 8.88 Å)", "energy_meV_per_magnetic_atom": -70}, {"order": "spins opposed in all of the Mn–Mn pairs at 3.71 Å, all at 8.15 Å and half at 8.88 Å", "energy_meV_per_magnetic_atom": -69}, {"order": "spins opposed in half of the Mn–Mn pairs at 3.71 Å, none at 8.15 Å and half at 8.88 Å", "energy_meV_per_magnetic_atom": -38}, {"order": "parallel spins", "energy_meV_per_magnetic_atom": 0}]}, "ground_state": {"method": "r²SCAN+rVV10", "program": "dft", "energy_above_hull_meV_per_atom": 0}, "notes_on_the_results": {"notes": ["By their coarse meshes of k-points, the list's energies can be several meV off.", "Spins are opposed in all of the Mn–Mn pairs at 3.67 Å. The spins form alternating (011) layers, 3.3 Å apart.", "This is the lowest state found from eight collinear starts. The list's distances and energies, per Mn, are from rougher runs with fewer k-points, on the structure relaxed from parallel spins. With the two compared states relaxed and with the full k-points, this state lies 73 meV per Mn below parallel spins. The order that is lowest in the list has no final run to set against this one, so the pattern of the opposed spins is in doubt. The list leaves out further states, from −37 up."]}}